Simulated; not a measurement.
{"formula": "Ba2Zr3S8", "space_group": "C2/m", "property": "refractive index and optical absorption", "method": {"name": "r²SCAN+rVV10 by independent particles, moved to HSE06's gap, without excitons, local fields, phonons or spin–orbit coupling", "program": "dft", "known_error": "In our tests on 54 crystals with direct gaps over 1.2 eV, it missed the refractive index measured below the gap by 3% on average, while Abbe numbers were about a quarter too high, and absorption near the edge was often only half the measured."}, "notes": ["The onsets share the error of HSE06's gap. In our tests on 150 semiconductors to which it gave 1 to 4 eV, HSE06 missed the measured gap by 0.3 eV on average, and was up to about 1 eV too narrow in ionic ones.", "The remaining notes are on the crystal's structure and ground state.", "The gap in r²SCAN+rVV10 is typically 20 to 30% too narrow, by our tests."], "values": {"refractive_index_at_long_wavelengths": 2.47, "electronic_permittivity": 6.1, "refractive_index_at_589_nm": 2.71, "refractive_index_at_589_nm_by_polarisation": {"at 8° from a": 2.59, "nearly perpendicular to the ab plane": 2.74, "along b": 2.8}, "birefringence_at_long_wavelengths": 0.115, "birefringence_at_589_nm": 0.207, "abbe_number": null, "onset_of_direct_absorption_at_1_per_μm_eV": 2.58, "onset_above_band_gap_eV": 0.19, "onset_of_direct_absorption_at_10_per_μm_eV": 2.78, "direct_absorption_at_589_nm_per_μm": 0, "efficiency_of_an_ideal_solar_cell_0.5_μm_thick_by_direct_absorption_percent": 10.3}, "structure": {"cell": {"a": 14.863, "b": 7.653, "c": 6.583, "beta": 108.23}, "sites": [["Ba", "4i", 0.2637, 0, 0.8281], ["Zr", "2a", 0, 0, 0], ["Zr", "4h", 0, 0.2618, 0.5], ["S", "4i", 0.0994, 0, 0.3977], ["S", "4i", 0.39, 0, 0.5337], ["S", "8j", 0.1001, 0.2308, 0.8928]], "relaxed_in": "r²SCAN+rVV10", "starting_structure": "a calculated one from the Alexandria database"}, "ground_state": {"method": "r²SCAN+rVV10", "program": "dft", "energy_above_hull_meV_per_atom": 52, "magnetic_order": "none"}, "notes_on_the_results": {"notes": ["Every transition is moved up by 0.58 eV, which makes the least direct gap 2.52 eV, as in HSE06. The band gap in HSE06 is 2.38 eV, and without phonons nothing is absorbed between the two.", "The transition across r²SCAN+rVV10's least direct gap, at Γ, is weak: its Kane energy 2|p|²/m is 0.18 eV, as a mean over polarisations. The first transition at that point whose mean Kane energy is 1 eV or more lies 0.77 eV higher.", "Some polarisation reaches 1 per μm at 2.55 eV, and at 2.70 eV all of them do, a spread of 0.16 eV. The first polarisation lies along b and the last at 46° from a, 90° apart.", "Up to 10 eV, the mean ε₂, smoothed, has peaks of 7.1 at 3.6 eV, 6.4 at 5.7 eV and 6.9 at 6.7 eV.", "The mean index rises by 0.3402 from 656 to 486 nm, for an Abbe number of 5.0, which doesn't count, since the crystal absorbs at or near those wavelengths.", "Sunlight (AM1.5G) offers 7.7 mA/cm² above the band gap of 2.38 eV, of which a film 500 nm thick on a mirror, with no reflection at its front, absorbs 5.4 by direct transitions. With only the radiative loss of a perfect absorber with that gap, a film's efficiency would be 10.3%."]}, "run_times": {"this_property": ["HSE06 single point with band energies (13 atoms, 30 k-points, bands at 8 k-points): 28 s on 16 vCPUs (AMD EPYC).", "r²SCAN+rVV10 single point with independent-particle optics, 2 runs (13 atoms, 48 k-points): 41 s (1 k-point for the optics, 49 empty bands) and 9.9 min (89 empty bands) on 4 vCPUs (AMD EPYC).", "Together these used 50 vCPU-minutes."]}}